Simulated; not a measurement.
{"formula": "Ca3In2As4", "space_group": "C2/c", "property": "refractive index and optical absorption", "method": {"name": "r²SCAN+rVV10 by independent particles, moved to HSE06's gap, without excitons, local fields, phonons or spin–orbit coupling", "program": "dft", "known_error": "In our tests on 54 crystals with direct gaps over 1.2 eV, it missed the refractive index measured below the gap by 3% on average, while Abbe numbers were about a quarter too high, and absorption near the edge was often only half the measured."}, "notes": ["The onsets share the error of HSE06's gap. In our tests on 150 semiconductors to which it gave 1 to 4 eV, HSE06 missed the measured gap by 0.3 eV on average, and was up to about 1 eV too narrow in ionic ones.", "The remaining notes are on the crystal's structure and ground state.", "The gap in r²SCAN+rVV10 is typically 20 to 30% too narrow, by our tests."], "caution": "Some of these results are doubtful; see the notes after them.", "values": {"refractive_index_at_long_wavelengths": 3.13, "electronic_permittivity": 9.77, "refractive_index_at_589_nm": 3.82, "refractive_index_at_589_nm_by_polarisation": {"at 32° from c": 3.63, "along b": 3.91, "at 30° from a": 3.91}, "birefringence_at_long_wavelengths": 0.119, "birefringence_at_589_nm": 0.282, "abbe_number": null, "onset_of_direct_absorption_at_1_per_μm_eV": 1.55, "onset_above_band_gap_eV": 0.24, "onset_of_direct_absorption_at_10_per_μm_eV": 2.35, "direct_absorption_at_589_nm_per_μm": 5.0, "efficiency_of_an_ideal_solar_cell_0.5_μm_thick_by_direct_absorption_percent": 26.9}, "structure": {"cell": {"a": 13.192, "b": 10.346, "c": 6.996, "beta": 91.88}, "sites": [["Ca", "4e", 0, 0.0971, 0.25], ["Ca", "8f", 0.1231, 0.3771, 0.0083], ["In", "8f", 0.1983, 0.1246, 0.5962], ["As", "8f", 0.1041, 0.3359, 0.4596], ["As", "8f", 0.1459, 0.0994, 0.9501]], "relaxed_in": "r²SCAN+rVV10", "starting_structure": "a guess, made by putting other elements into another crystal's structure, and relaxing or resizing it with learned potentials"}, "ground_state": {"method": "r²SCAN+rVV10", "program": "dft", "energy_above_hull_meV_per_atom": 55, "magnetic_order": "none"}, "notes_on_the_results": {"notes": ["Every transition is moved up by 0.18 eV, which makes the least direct gap 1.31 eV, as in HSE06. That is also its band gap.", "The transition across r²SCAN+rVV10's least direct gap, at Γ, is allowed: its Kane energy 2|p|²/m is 2.92 eV, as a mean over polarisations.", "Some polarisation reaches 1 per μm at 1.33 eV, and at 1.89 eV all of them do, a spread of 0.56 eV. The first polarisation lies at 35° from c and the last along b, 90° apart.", "Up to 8 eV, the mean ε₂, smoothed by 0.1 eV, has a peak of 15 at 3.7 eV.", "Light of 589 nm lies above the direct gap, so the index there is the real part of a complex one, which we haven't tested and which can change fast with the wavelength. The mean index rises by 0.6480 from 656 to 486 nm, for an Abbe number of 4.4, which doesn't count, since the crystal absorbs at or near those wavelengths.", "Sunlight (AM1.5G) offers 35.7 mA/cm² above the band gap of 1.31 eV, of which a film 500 nm thick on a mirror, with no reflection at its front, absorbs 29.1. With only the radiative loss of a perfect absorber with that gap, a film's efficiency would be 26.9%.", "The remaining notes are on the crystal's structure and ground state.", "The crystal lies 55 meV per atom above another structure of this formula, one from the Materials Project in space group Pnnm."]}, "run_times": {"this_property": ["HSE06 single point with band energies (18 atoms, 36 k-points, bands at 5 k-points): 54 s on 32 vCPUs (Intel Xeon).", "r²SCAN+rVV10 single point with independent-particle optics (18 atoms, 36 k-points, 232 bands, k·p interpolation between the k-points): 5.0 min on 4 vCPUs (Intel Xeon).", "r²SCAN+rVV10 single point with independent-particle optics (18 atoms, 36 k-points, 1 k-point for the optics, 58 empty bands): 84 s on 4 vCPUs (Intel Xeon).", "Together these used 54 vCPU-minutes."]}}